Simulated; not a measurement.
{"pair": "Al–Ag", "atomic_numbers": [13, 47], "series": ["Short-range repulsion between Al and another atom", "Short-range repulsion between Ag and another atom"], "about": "The energy of two neutral atoms as they're pushed together, over that of the separate atoms in the same method. It sets how an ion scatters and slows in plasma etching, sputtering and implantation. Each value is that of the lowest electronic state found with the nuclei at rest. A real collision can be too fast to stay in that state, and can eject electrons, and in a solid the neighbours change the last few eV.", "method": "All-electron calculations in PySCF, spin-unrestricted, with scalar relativity (spin-free X2C), Gaussian nuclei, density fitting and no spin–orbit coupling. The basis is Dyall's uncontracted all-electron triple-zeta one, to which we added even-tempered diffuse functions, and d and f functions in its gaps. It has no counterpoise correction. Of the functionals, r²SCAN is the main one, and only ωB97M-V has a term for dispersion.", "search": "At each distance r²SCAN searched the spins and the numbers of filled σ, π, δ and φ orbitals, in the like double-zeta basis, with real orbitals and the symmetry C2v. It moved one electron at a time, tried the neighbouring distances' configurations and orbitals, and tried opposite spins on the two atoms. The other methods ranked up to twelve of its configurations within 2 eV of its lowest, in that basis. Its own lowest few and each of theirs were then run in the triple-zeta basis, where each method gives its lowest. They all start from r²SCAN's orbitals, so they can miss a state that it puts higher or lacks, as where Hartree–Fock would part the two spins further, or slide into another of the same symmetry. No solution's stability was tested, so one may be a saddle point, and too high. For each free atom, up to eight within 2 eV were run in every method. A d-block atom was also run from every high-spin filling of its s and d orbitals, and of their hybrids. Under about 100 eV, Hartree–Fock then made a like search of its own for the pair, and gives the lower of its two results. MP2 and CCSD(T) weren't run on that search's states.", "correlated_methods": "CCSD(T) is unrestricted MP2 in the triple-zeta basis, plus the difference between CCSD(T) and MP2 in the double-zeta one, without its highest empty orbitals. For the pair it's the lowest over the configurations that are lowest in r²SCAN, ωB97M-V or MP2. A run with an amplitude over 0.6 has broken down, and isn't counted, for the pair or for an atom. CCSD(T) also needs the same Hartree–Fock determinant in both bases. So under 100 eV it isn't given where a jump in the difference between their MP2 correlation energies suggests otherwise, as at about 0.2% of points. MP2 and CCSD(T) correlate the outer 30 of the 60 electrons, and are given only at distances where a gap still lies between those and the rest. In MP2 tests of four heavy pairs that freeze shallow shells, that raised the repulsion by up to 4% at 20 to 110 eV, and by up to 16% at a few eV.", "formulas": "ZBL, Kr–C and Molière aren't calculations of this pair. They're the general screened Coulomb formulas that simulators of sputtering and implantation use, with the last two on Firsov's screening length, as in SDTrimSP's manual (Mutzke et al., report IPP 2019-02).", "numerical_checks": "A sample of 89 pairs was searched again, about twice as widely. Atoms with open d shells are the hardest to search, and there is one such atom in 39 of those pairs, and two in 14. Of the sample's 1845 distances, the second search was over 0.05 eV lower at 5 (at worst by 0.08 eV, for Mg–La at 2.2 Å, or 4% of its energy of 2.11 eV), and the first at 4 (at worst by 0.12 eV, for Br–Zr at 2 Å, or 7.1% of its energy of -1.67 eV). At 24 test geometries of 12 pairs, a much finer grid, exact integrals on the same density, and dropping fewer nearly dependent functions each moved r²SCAN's repulsion by at most 0.004 eV, and at most 0.7%.", "lab_check": "This sort of pair hasn't been checked against measurements, which we have only for pairs of noble gases. Pairs of noble gases missed our check against 26 curves of 14 pairs, which were fitted to the scattering of fast beams between 1954 and 1974, and mostly come from one review (Leonas, Sov. Phys. Usp. 15, 266 (1973)). At the middles of those curves, from 0.4 to 78 eV, r²SCAN's closest approach is off by a mean 5.4% (the mark was 5%, the signed mean is +3.7% and the worst 13%), CCSD(T)'s by 5.4% and the ZBL formula's by 9.7%. In its changes between pairs, of a mean 0.61 Å, r²SCAN is off by 21% (the mark was a third), with the right sign in 219 of the 222 over 0.1 Å.", "free_atoms_in_r²SCAN": {"Al": {"spin": 1, "highest_filled_level_eV": -3.33}, "Ag": {"spin": 1, "highest_filled_level_eV": -4.94}}, "energies_eV": [{"distance_Å": 0.2, "r²SCAN": 10960.7, "LDA": 10942.5, "PBE0": 10957.2, "ωB97M-V": 10961.5, "Hartree–Fock": 10970.0, "MP2": 10965.9, "CCSD(T)": 10966.5, "ZBL": 10937.3, "Kr–C": 10734.5, "Molière": 10431.6}, {"distance_Å": 0.25, "r²SCAN": 6727.3, "LDA": 6712.3, "PBE0": 6724.6, "ωB97M-V": 6727.9, "Hartree–Fock": 6734.3, "MP2": 6730.2, "CCSD(T)": 6730.6, "ZBL": 6748.1, "Kr–C": 6676.0, "Molière": 6632.5}, {"distance_Å": 0.3, "r²SCAN": 4434.9, "LDA": 4421.4, "PBE0": 4432.8, "ωB97M-V": 4435.5, "Hartree–Fock": 4442.0, "MP2": 4437.4, "CCSD(T)": 4437.9, "ZBL": 4406.4, "Kr–C": 4393.8, "Molière": 4504.0}, {"distance_Å": 0.35, "r²SCAN": 3093.8, "LDA": 3081.9, "PBE0": 3092.3, "ωB97M-V": 3094.8, "Hartree–Fock": 3102.2, "MP2": 3096.9, "CCSD(T)": 3097.6, "ZBL": 3001.1, "Kr–C": 3010.2, "Molière": 3201.6}, {"distance_Å": 0.4, "r²SCAN": 2202.4, "LDA": 2192.9, "PBE0": 2201.3, "ωB97M-V": 2203.3, "Hartree–Fock": 2208.6, "MP2": 2204.5, "CCSD(T)": 2204.9, "ZBL": 2112.3, "Kr–C": 2126.1, "Molière": 2351.1}, {"distance_Å": 0.45, "r²SCAN": 1580.3, "LDA": 1572.8, "PBE0": 1579.5, "ωB97M-V": 1581.1, "Hartree–Fock": 1584.6, "MP2": 1581.3, "CCSD(T)": 1581.6, "ZBL": 1526.7, "Kr–C": 1538.7, "Molière": 1767.9}, {"distance_Å": 0.5, "r²SCAN": 1157.3, "LDA": 1150.5, "PBE0": 1156.6, "ωB97M-V": 1157.6, "Hartree–Fock": 1161.3, "MP2": 1157.6, "CCSD(T)": 1157.8, "ZBL": 1127.8, "Kr–C": 1136.2, "Molière": 1352.8}, {"distance_Å": 0.6, "r²SCAN": 660.1, "LDA": 654.9, "PBE0": 659.7, "ωB97M-V": 660.4, "Hartree–Fock": 663.7, "MP2": 660.3, "CCSD(T)": 660.6, "ZBL": 647.8, "Kr–C": 650.6, "Molière": 822.1}, {"distance_Å": 0.7, "r²SCAN": 402.7, "LDA": 398.4, "PBE0": 402.3, "ωB97M-V": 402.9, "Hartree–Fock": 405.6, "MP2": 402.8, "CCSD(T)": 403.0, "ZBL": 392.0, "Kr–C": 392.0, "Molière": 516.8}, {"distance_Å": 0.8, "r²SCAN": 255.6, "LDA": 252.3, "PBE0": 255.5, "ωB97M-V": 256.3, "Hartree–Fock": 258.4, "MP2": 256.0, "CCSD(T)": 256.2, "ZBL": 246.6, "Kr–C": 245.6, "Molière": 332.4}, {"distance_Å": 0.9, "r²SCAN": 161.9, "LDA": 159.4, "PBE0": 162.1, "ωB97M-V": 162.9, "Hartree–Fock": 164.2, "MP2": 162.1, "CCSD(T)": 162.7, "ZBL": 159.8, "Kr–C": 158.4, "Molière": 217.4}, {"distance_Å": 1.0, "r²SCAN": 100.9, "LDA": 98.74, "PBE0": 101.2, "ωB97M-V": 101.6, "Hartree–Fock": 103.5, "MP2": 101.0, "CCSD(T)": 101.4, "ZBL": 106.1, "Kr–C": 104.6, "Molière": 144.0}, {"distance_Å": 1.1, "r²SCAN": 62.63, "LDA": 61.03, "PBE0": 63.01, "ωB97M-V": 63.29, "Hartree–Fock": 64.74, "MP2": 62.68, "CCSD(T)": 63.05, "ZBL": 71.86, "Kr–C": 70.28, "Molière": 96.36}, {"distance_Å": 1.2, "r²SCAN": 39.21, "LDA": 37.99, "PBE0": 39.65, "ωB97M-V": 39.86, "Hartree–Fock": 41.07, "MP2": 39.25, "CCSD(T)": 39.59, "ZBL": 49.57, "Kr–C": 47.88, "Molière": 65.02}, {"distance_Å": 1.3, "r²SCAN": 24.73, "LDA": 23.58, "PBE0": 25.2, "ωB97M-V": 25.36, "Hartree–Fock": 26.48, "MP2": 24.64, "CCSD(T)": 25.0, "ZBL": 34.75, "Kr–C": 32.97, "Molière": 44.18}, {"distance_Å": 1.4, "r²SCAN": 15.6, "LDA": 14.37, "PBE0": 16.02, "ωB97M-V": 16.01, "Hartree–Fock": 17.33, "MP2": 15.27, "CCSD(T)": 15.65, "ZBL": 24.72, "Kr–C": 22.9, "Molière": 30.2}, {"distance_Å": 1.5, "r²SCAN": 9.573, "LDA": 8.403, "PBE0": 9.958, "ωB97M-V": 9.936, "Hartree–Fock": 11.46, "MP2": 9.187, "CCSD(T)": 9.598, "ZBL": 17.82, "Kr–C": 16.02, "Molière": 20.75}, {"distance_Å": 1.6, "r²SCAN": 5.559, "LDA": 4.467, "PBE0": 5.944, "ωB97M-V": 5.916, "Hartree–Fock": 7.603, "MP2": 5.162, "CCSD(T)": 5.594, "ZBL": 13.01, "Kr–C": 11.28, "Molière": 14.32}, {"distance_Å": 1.8, "r²SCAN": 1.054, "LDA": 0.079, "PBE0": 1.414, "ωB97M-V": 1.375, "Hartree–Fock": 3.275, "MP2": 0.664, "CCSD(T)": 1.087, "ZBL": 7.175, "Kr–C": 5.661, "Molière": 6.9}, {"distance_Å": 2.0, "r²SCAN": -0.974, "LDA": -1.851, "PBE0": -0.659, "ωB97M-V": -0.717, "Hartree–Fock": 1.239, "MP2": -1.297, "CCSD(T)": -0.951, "ZBL": 4.112, "Kr–C": 2.883, "Molière": 3.365}, {"distance_Å": 2.2, "r²SCAN": -1.817, "LDA": -2.608, "PBE0": -1.552, "ωB97M-V": -1.636, "Hartree–Fock": 0.18, "MP2": -2.045, "CCSD(T)": -1.801, "ZBL": 2.433, "Kr–C": 1.484, "Molière": 1.658}], "closest_approach": {"about": "The turning point of a head-on collision with that energy in the centre-of-mass frame, by interpolating each method's energies.", "values": [{"energy_eV": 1, "distance_Å": {"r²SCAN": 1.804, "LDA": 1.742, "PBE0": 1.829, "ωB97M-V": 1.826, "Hartree–Fock": 2.031, "MP2": 1.777, "CCSD(T)": 1.806, "ZBL": 2.562, "Kr–C": 2.32, "Molière": 2.344}, "formulas'_errors_in_%_of_r²SCAN's_distance": {"ZBL": 42.1, "Kr–C": 28.6, "Molière": 30.0}, "of_the_methods_but_Hartree–Fock": {"spread_in_%_of_r²SCAN's_distance": 4.9, "against_ZBL": "all stop the atoms closer together"}}, {"energy_eV": 3, "distance_Å": {"r²SCAN": 1.693, "LDA": 1.651, "PBE0": 1.711, "ωB97M-V": 1.709, "Hartree–Fock": 1.82, "MP2": 1.676, "CCSD(T)": 1.695, "ZBL": 2.119, "Kr–C": 1.988, "Molière": 2.032}, "formulas'_errors_in_%_of_r²SCAN's_distance": {"ZBL": 25.1, "Kr–C": 17.4, "Molière": 20.0}, "of_the_methods_but_Hartree–Fock": {"spread_in_%_of_r²SCAN's_distance": 3.5, "against_ZBL": "all stop the atoms closer together"}}, {"energy_eV": 10, "distance_Å": {"r²SCAN": 1.491, "LDA": 1.469, "PBE0": 1.499, "ωB97M-V": 1.499, "Hartree–Fock": 1.533, "MP2": 1.484, "CCSD(T)": 1.492, "ZBL": 1.687, "Kr–C": 1.634, "Molière": 1.698}, "formulas'_errors_in_%_of_r²SCAN's_distance": {"ZBL": 13.1, "Kr–C": 9.6, "Molière": 13.8}, "of_the_methods_but_Hartree–Fock": {"spread_in_%_of_r²SCAN's_distance": 2.0, "against_ZBL": "all stop the atoms closer together"}}, {"energy_eV": 30, "distance_Å": {"r²SCAN": 1.258, "LDA": 1.25, "PBE0": 1.261, "ωB97M-V": 1.263, "Hartree–Fock": 1.271, "MP2": 1.258, "CCSD(T)": 1.26, "ZBL": 1.343, "Kr–C": 1.326, "Molière": 1.402}, "formulas'_errors_in_%_of_r²SCAN's_distance": {"ZBL": 6.7, "Kr–C": 5.4, "Molière": 11.4}, "of_the_methods_but_Hartree–Fock": {"spread_in_%_of_r²SCAN's_distance": 1.0, "against_ZBL": "all stop the atoms closer together"}}, {"energy_eV": 100, "distance_Å": {"r²SCAN": 1.002, "LDA": 0.997, "PBE0": 1.003, "ωB97M-V": 1.003, "Hartree–Fock": 1.007, "MP2": 1.002, "CCSD(T)": 1.003, "ZBL": 1.015, "Kr–C": 1.011, "Molière": 1.091}, "formulas'_errors_in_%_of_r²SCAN's_distance": {"ZBL": 1.3, "Kr–C": 0.9, "Molière": 8.9}, "of_the_methods_but_Hartree–Fock": {"spread_in_%_of_r²SCAN's_distance": 0.6, "against_ZBL": "all stop the atoms closer together"}}, {"energy_eV": 300, "distance_Å": {"r²SCAN": 0.764, "LDA": 0.762, "PBE0": 0.764, "ωB97M-V": 0.765, "Hartree–Fock": 0.767, "MP2": 0.765, "CCSD(T)": 0.765, "ZBL": 0.757, "Kr–C": 0.756, "Molière": 0.824}, "formulas'_errors_in_%_of_r²SCAN's_distance": {"ZBL": -1.0, "Kr–C": -1.1, "Molière": 7.8}, "of_the_methods_but_Hartree–Fock": {"spread_in_%_of_r²SCAN's_distance": 0.4, "against_ZBL": "all stop the atoms farther apart"}}, {"energy_eV": 1000, "distance_Å": {"r²SCAN": 0.525, "LDA": 0.524, "PBE0": 0.525, "ωB97M-V": 0.525, "Hartree–Fock": 0.525, "MP2": 0.525, "CCSD(T)": 0.525, "ZBL": 0.521, "Kr–C": 0.522, "Molière": 0.56}, "formulas'_errors_in_%_of_r²SCAN's_distance": {"ZBL": -0.8, "Kr–C": -0.5, "Molière": 6.7}, "of_the_methods_but_Hartree–Fock": {"spread_in_%_of_r²SCAN's_distance": 0.2, "against_ZBL": "all stop the atoms farther apart"}}, {"energy_eV": 3000, "distance_Å": {"r²SCAN": 0.3544, "LDA": 0.3539, "PBE0": 0.3544, "ωB97M-V": 0.3545, "Hartree–Fock": 0.3548, "MP2": 0.3546, "CCSD(T)": 0.3546, "ZBL": 0.35, "Kr–C": 0.3505, "Molière": 0.3602}, "formulas'_errors_in_%_of_r²SCAN's_distance": {"ZBL": -1.2, "Kr–C": -1.1, "Molière": 1.6}, "of_the_methods_but_Hartree–Fock": {"spread_in_%_of_r²SCAN's_distance": 0.2, "against_ZBL": "all stop the atoms farther apart"}}]}, "momentum_transfer_cross_section": {"about": "The classical scattering integral of 1 − cos θ over the impact area, at that energy in the centre-of-mass frame, by our own quadrature. A calculated curve counts only where it's positive, so the pair's attraction is left out. The nuclear stopping is the energy that the moving atom loses to one at rest, integrated over the impact area, and so is that area times half its loss in a head-on collision. It's for the elements' mean masses, and leaves out electronic stopping.", "values": [{"energy_eV": 100, "area_Å²": {"r²SCAN": 3.65, "LDA": 3.62, "PBE0": 3.66, "ωB97M-V": 3.67, "Hartree–Fock": 3.68, "MP2": 3.66, "CCSD(T)": 3.66, "ZBL": 3.85, "Kr–C": 3.81, "Molière": 4.38}, "formulas'_errors_in_%_of_r²SCAN's_area": {"ZBL": 5.3, "Kr–C": 4.4, "Molière": 19.8}, "nuclear_stopping": {"Al on Ag": {"energy_in_the_laboratory_eV": 125, "eV_Å²": {"r²SCAN": 146.0, "ZBL": 154.0}}, "Ag on Al": {"energy_in_the_laboratory_eV": 500, "eV_Å²": {"r²SCAN": 584.0, "ZBL": 616.0}}}}, {"energy_eV": 300, "area_Å²": {"r²SCAN": 2.25, "LDA": 2.24, "PBE0": 2.25, "ωB97M-V": 2.25, "Hartree–Fock": 2.26, "MP2": 2.25, "CCSD(T)": 2.25, "ZBL": 2.21, "Kr–C": 2.21, "Molière": 2.61}, "formulas'_errors_in_%_of_r²SCAN's_area": {"ZBL": -1.7, "Kr–C": -1.8, "Molière": 16.0}, "nuclear_stopping": {"Al on Ag": {"energy_in_the_laboratory_eV": 375, "eV_Å²": {"r²SCAN": 270.0, "ZBL": 265.0}}, "Ag on Al": {"energy_in_the_laboratory_eV": 1499, "eV_Å²": {"r²SCAN": 1080.0, "ZBL": 1060.0}}}}, {"energy_eV": 1000, "area_Å²": {"r²SCAN": 1.12, "LDA": 1.11, "PBE0": 1.12, "ωB97M-V": 1.12, "Hartree–Fock": 1.12, "MP2": 1.12, "CCSD(T)": 1.12, "ZBL": 1.1, "Kr–C": 1.1, "Molière": 1.29}, "formulas'_errors_in_%_of_r²SCAN's_area": {"ZBL": -2.0, "Kr–C": -1.7, "Molière": 15.5}, "nuclear_stopping": {"Al on Ag": {"energy_in_the_laboratory_eV": 1250, "eV_Å²": {"r²SCAN": 448.0, "ZBL": 439.0}}, "Ag on Al": {"energy_in_the_laboratory_eV": 4998, "eV_Å²": {"r²SCAN": 1790.0, "ZBL": 1750.0}}}}, {"energy_eV": 3000, "area_Å²": {"r²SCAN": 0.536, "LDA": 0.534, "PBE0": 0.536, "ωB97M-V": 0.536, "Hartree–Fock": 0.537, "MP2": 0.536, "CCSD(T)": 0.536, "ZBL": 0.521, "Kr–C": 0.524, "Molière": 0.58}, "formulas'_errors_in_%_of_r²SCAN's_area": {"ZBL": -2.7, "Kr–C": -2.2, "Molière": 8.2}, "nuclear_stopping": {"Al on Ag": {"energy_in_the_laboratory_eV": 3750, "eV_Å²": {"r²SCAN": 643.0, "ZBL": 626.0}}, "Ag on Al": {"energy_in_the_laboratory_eV": 14994, "eV_Å²": {"r²SCAN": 2570.0, "ZBL": 2500.0}}}}]}, "electronic_states": {"about": "In r²SCAN. The screening is the energy as a share of the bare nuclei's repulsion. The spin is the excess of electrons with one spin over those with the other, or 2S. Where S² is well over S(S + 1), the determinant mixes several spin states, and its spin needn't be the true ground state's. Other methods' spins are given where their lowest configuration's differs. A dipole is positive if the second atom's end is. The next configuration's energy is over the lowest's, and is given only where one that was run lies within 1 eV. It has to differ in its numbers of σ, π, δ or φ electrons, or of doubly filled orbitals.", "values": [{"distance_Å": 0.2, "screening": 0.249, "electrons": "24 σ, 28 π, 8 δ", "spin": 0, "S²": 0.0, "highest_filled_level_eV": -7.24, "dipole_D": -0.29, "starts_tried": 4}, {"distance_Å": 0.25, "screening": 0.191, "electrons": "24 σ, 28 π, 8 δ", "spin": 0, "S²": 0.0, "highest_filled_level_eV": -7.33, "dipole_D": -1.27, "starts_tried": 5}, {"distance_Å": 0.3, "screening": 0.151, "electrons": "24 σ, 28 π, 8 δ", "spin": 0, "S²": 0.0, "highest_filled_level_eV": -7.3, "dipole_D": -2.13, "starts_tried": 6}, {"distance_Å": 0.35, "screening": 0.123, "electrons": "25 σ, 27 π, 8 δ", "spin": 2, "S²": 2.01, "highest_filled_level_eV": -6.05, "dipole_D": -0.94, "next_configuration_eV": 0.52, "starts_tried": 12}, {"distance_Å": 0.4, "screening": 0.1, "electrons": "25 σ, 27 π, 8 δ", "spin": 2, "S²": 2.01, "highest_filled_level_eV": -5.27, "dipole_D": -0.07, "next_configuration_eV": 0.06, "starts_tried": 11}, {"distance_Å": 0.45, "screening": 0.0808, "electrons": "25 σ, 27 π, 8 δ", "spin": 2, "S²": 2.01, "highest_filled_level_eV": -5.5, "dipole_D": 0.17, "next_configuration_eV": 0.68, "starts_tried": 11}, {"distance_Å": 0.5, "screening": 0.0658, "electrons": "24 σ, 28 π, 8 δ", "spin": 0, "S²": 0.0, "highest_filled_level_eV": -6.18, "dipole_D": 1.56, "spin_in_other_methods": {"Hartree–Fock": 2}, "next_configuration_eV": 0.34, "starts_tried": 8}, {"distance_Å": 0.6, "screening": 0.045, "electrons": "24 σ, 28 π, 8 δ", "spin": 0, "S²": 0.0, "highest_filled_level_eV": -6.55, "dipole_D": 2.63, "starts_tried": 8}, {"distance_Å": 0.7, "screening": 0.032, "electrons": "24 σ, 28 π, 8 δ", "spin": 0, "S²": 0.0, "highest_filled_level_eV": -5.65, "dipole_D": 2.8, "spin_in_other_methods": {"Hartree–Fock": 2}, "next_configuration_eV": 0.07, "starts_tried": 11}, {"distance_Å": 0.8, "screening": 0.0232, "electrons": "25 σ, 27 π, 8 δ", "spin": 2, "S²": 2.01, "highest_filled_level_eV": -4.84, "dipole_D": 2.58, "next_configuration_eV": 0.39, "starts_tried": 17}, {"distance_Å": 0.9, "screening": 0.0166, "electrons": "26 σ, 26 π, 8 δ", "spin": 4, "S²": 6.0, "highest_filled_level_eV": -5.11, "dipole_D": -0.49, "starts_tried": 17}, {"distance_Å": 1.0, "screening": 0.0115, "electrons": "26 σ, 26 π, 8 δ", "spin": 2, "S²": 2.16, "highest_filled_level_eV": -4.6, "dipole_D": 1.86, "next_configuration_eV": 0.02, "starts_tried": 16}, {"distance_Å": 1.1, "screening": 0.00783, "electrons": "27 σ, 25 π, 8 δ", "spin": 2, "S²": 2.01, "highest_filled_level_eV": -4.4, "dipole_D": -0.33, "next_configuration_eV": 0.38, "starts_tried": 13}, {"distance_Å": 1.2, "screening": 0.00535, "electrons": "27 σ, 25 π, 8 δ", "spin": 2, "S²": 2.01, "highest_filled_level_eV": -4.14, "dipole_D": -0.35, "next_configuration_eV": 0.57, "starts_tried": 12}, {"distance_Å": 1.3, "screening": 0.00365, "electrons": "27 σ, 25 π, 8 δ", "spin": 2, "S²": 2.02, "highest_filled_level_eV": -3.97, "dipole_D": -0.26, "spin_in_other_methods": {"LDA": 0, "MP2": 0, "CCSD(T)": 0}, "next_configuration_eV": 0.27, "starts_tried": 12}, {"distance_Å": 1.4, "screening": 0.00248, "electrons": "27 σ, 25 π, 8 δ", "spin": 2, "S²": 2.02, "highest_filled_level_eV": -3.85, "dipole_D": -0.14, "spin_in_other_methods": {"LDA": 0, "PBE0": 0, "ωB97M-V": 0, "MP2": 0, "CCSD(T)": 0}, "next_configuration_eV": 0.04, "starts_tried": 12}, {"distance_Å": 1.5, "screening": 0.00163, "electrons": "28 σ, 24 π, 8 δ", "spin": 0, "S²": 0.0, "highest_filled_level_eV": -4.14, "dipole_D": -0.56, "spin_in_other_methods": {"Hartree–Fock": 2}, "next_configuration_eV": 0.14, "starts_tried": 11}, {"distance_Å": 1.6, "screening": 0.00101, "electrons": "28 σ, 24 π, 8 δ", "spin": 0, "S²": 0.0, "highest_filled_level_eV": -4.2, "dipole_D": -0.35, "spin_in_other_methods": {"Hartree–Fock": 2}, "next_configuration_eV": 0.3, "starts_tried": 11}, {"distance_Å": 1.8, "screening": 0.000216, "electrons": "28 σ, 24 π, 8 δ", "spin": 0, "S²": 0.0, "highest_filled_level_eV": -4.31, "dipole_D": -0.07, "spin_in_other_methods": {"Hartree–Fock": 2}, "next_configuration_eV": 0.54, "starts_tried": 8}, {"distance_Å": 2.0, "screening": -0.000221, "electrons": "28 σ, 24 π, 8 δ", "spin": 0, "S²": 0.0, "highest_filled_level_eV": -4.38, "dipole_D": 0.03, "next_configuration_eV": 0.72, "starts_tried": 8}, {"distance_Å": 2.2, "screening": -0.000454, "electrons": "28 σ, 24 π, 8 δ", "spin": 0, "S²": 0.0, "highest_filled_level_eV": -4.43, "dipole_D": -0.06, "next_configuration_eV": 0.86, "starts_tried": 8}]}, "convergence_with_the_basis": [{"distance_Å": 0.35, "r²SCAN_eV": {"double_zeta": 3129.4, "triple_zeta": 3093.8, "quadruple_zeta": 3090.5}, "triple_over_quadruple_in_%": 0.1}, {"distance_Å": 0.8, "r²SCAN_eV": {"double_zeta": 258.5, "triple_zeta": 255.6, "quadruple_zeta": 255.1}, "triple_over_quadruple_in_%": 0.2}, {"distance_Å": 1.3, "r²SCAN_eV": {"double_zeta": 25.09, "triple_zeta": 24.73, "quadruple_zeta": 24.68}, "triple_over_quadruple_in_%": 0.2}, {"distance_Å": 1.6, "r²SCAN_eV": {"double_zeta": 5.739, "triple_zeta": 5.559, "quadruple_zeta": 5.539}, "triple_over_quadruple_in_%": 0.4}], "against_VASP": {"about": "How close VASP's PAW files can come. These are other runs than those above: r²SCAN without spin and with Fermi smearing of 0.3 eV, for the pair and its atoms, so that both codes treat spin and occupations alike. The values are free energies. VASP had its PBE-made files, a cubic box of 11 Å and the stated cutoff. Its error is against PySCF with all electrons, and includes those of its frozen cores, its overlapping spheres, its cutoff and its box, and that of PySCF's basis. The box's reached 3.5% in tests with Cs, at 3 eV. VASP's error is given as a percentage only where the all-electron repulsion is over 3 eV. A null is a run that didn't converge or finish, as VASP's may not where its spheres overlap far.", "values": [{"distance_Å": 0.8, "all_electrons_eV": 255.9, "VASP_eV": {"Al and Ag at 400 eV": 63.24, "Al and Ag_pv at 400 eV": 86.87, "Al_sv_GW and Ag_sv_GW at 900 eV": null}, "error_in_%": {"Al and Ag at 400 eV": -75.3, "Al and Ag_pv at 400 eV": -66.1}}, {"distance_Å": 0.9, "all_electrons_eV": 162.9, "VASP_eV": {"Al and Ag at 400 eV": 46.16, "Al and Ag_pv at 400 eV": 63.58, "Al_sv_GW and Ag_sv_GW at 900 eV": null}, "error_in_%": {"Al and Ag at 400 eV": -71.7, "Al and Ag_pv at 400 eV": -61.0}}, {"distance_Å": 1.0, "all_electrons_eV": 101.0, "VASP_eV": {"Al and Ag at 400 eV": 36.08, "Al and Ag_pv at 400 eV": 49.49, "Al_sv_GW and Ag_sv_GW at 900 eV": null}, "error_in_%": {"Al and Ag at 400 eV": -64.3, "Al and Ag_pv at 400 eV": -51.0}}, {"distance_Å": 1.1, "all_electrons_eV": 62.81, "VASP_eV": {"Al and Ag at 400 eV": 29.15, "Al and Ag_pv at 400 eV": 39.08, "Al_sv_GW and Ag_sv_GW at 900 eV": 42.01}, "error_in_%": {"Al and Ag at 400 eV": -53.6, "Al and Ag_pv at 400 eV": -37.8, "Al_sv_GW and Ag_sv_GW at 900 eV": -33.1}}, {"distance_Å": 1.2, "all_electrons_eV": 39.38, "VASP_eV": {"Al and Ag at 400 eV": 23.31, "Al and Ag_pv at 400 eV": 29.97, "Al_sv_GW and Ag_sv_GW at 900 eV": 33.43}, "error_in_%": {"Al and Ag at 400 eV": -40.8, "Al and Ag_pv at 400 eV": -23.9, "Al_sv_GW and Ag_sv_GW at 900 eV": -15.1}}, {"distance_Å": 1.3, "all_electrons_eV": 24.84, "VASP_eV": {"Al and Ag at 400 eV": 17.89, "Al and Ag_pv at 400 eV": 21.82, "Al_sv_GW and Ag_sv_GW at 900 eV": 24.25}, "error_in_%": {"Al and Ag at 400 eV": -28.0, "Al and Ag_pv at 400 eV": -12.1, "Al_sv_GW and Ag_sv_GW at 900 eV": -2.4}}, {"distance_Å": 1.4, "all_electrons_eV": 15.61, "VASP_eV": {"Al and Ag at 400 eV": 12.96, "Al and Ag_pv at 400 eV": 14.98, "Al_sv_GW and Ag_sv_GW at 900 eV": 15.88}, "error_in_%": {"Al and Ag at 400 eV": -17.0, "Al and Ag_pv at 400 eV": -4.0, "Al_sv_GW and Ag_sv_GW at 900 eV": 1.7}}, {"distance_Å": 1.5, "all_electrons_eV": 9.628, "VASP_eV": {"Al and Ag at 400 eV": 8.767, "Al and Ag_pv at 400 eV": 9.665, "Al_sv_GW and Ag_sv_GW at 900 eV": 9.832}, "error_in_%": {"Al and Ag at 400 eV": -8.9, "Al and Ag_pv at 400 eV": 0.4, "Al_sv_GW and Ag_sv_GW at 900 eV": 2.1}}, {"distance_Å": 1.6, "all_electrons_eV": 5.67, "VASP_eV": {"Al and Ag at 400 eV": 5.445, "Al and Ag_pv at 400 eV": 5.793, "Al_sv_GW and Ag_sv_GW at 900 eV": 5.774}, "error_in_%": {"Al and Ag at 400 eV": -4.0, "Al and Ag_pv at 400 eV": 2.2, "Al_sv_GW and Ag_sv_GW at 900 eV": 1.8}}, {"distance_Å": 1.8, "all_electrons_eV": 1.233, "VASP_eV": {"Al and Ag at 400 eV": 1.224, "Al and Ag_pv at 400 eV": 1.264, "Al_sv_GW and Ag_sv_GW at 900 eV": 1.246}}, {"distance_Å": 2.0, "all_electrons_eV": -0.758, "VASP_eV": {"Al and Ag at 400 eV": -0.775, "Al and Ag_pv at 400 eV": -0.768, "Al_sv_GW and Ag_sv_GW at 900 eV": -0.759}}]}, "run_times": ["a free atom's levels in PySCF, in r²SCAN and then Hartree–Fock, to choose its frozen core, 2 runs (1 atoms): 2 to 4 s each on 16 vCPUs (AMD EPYC).", "all-electron runs of a free atom in PySCF: a search of its configurations in r²SCAN, and then LDA, PBE0, ωB97M-V, Hartree–Fock, MP2 and CCSD(T), 2 runs (1 atoms): 10 to 135 s each on 16 vCPUs (AMD EPYC).", "all-electron runs of the pair at each distance in PySCF: a search of its configurations in r²SCAN, and then LDA, PBE0, ωB97M-V, Hartree–Fock, MP2 and CCSD(T) (2 atoms): 1,695 s on 32 vCPUs (Intel Xeon).", "a search of the pair's configurations, in all-electron Hartree–Fock in PySCF (2 atoms): 430 s on 16 vCPUs (AMD EPYC).", "all-electron runs of a free atom in PySCF, from each high-spin filling of its s and d orbitals: r²SCAN, LDA, PBE0, ωB97M-V, Hartree–Fock, MP2 and CCSD(T) (1 atoms): 34 s on 16 vCPUs (AMD EPYC).", "all-electron r²SCAN single points without spin in PySCF, of the pair and its atoms (2 atoms): 83 s on 16 vCPUs (AMD EPYC)."]}